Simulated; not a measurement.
{"material": "amorphous Si₇₄N₁₇O₉ at 2.383 g/cm³", "nominal_atomic_percent": {"N": 17.0, "O": 9.0, "Si": 74.0}, "how_its_cells_were_made": "Learned potentials (NEPs) cooled 6 melts of about 100 atoms (starting temperature 2900 to 3400 K) at 5.1 to 22 K/ps, at the stated density. Of several coolings of each, the amorphous one of lowest energy was annealed by the learned potential PET-MAD. The amorphous ones were 6 from NEP89. VASP, in r²SCAN+rVV10 without spin, then relaxed each glass's atoms at 0 K. Springs hindered gas molecules from forming while it was hot. The density is an input. So fast a quench leaves far more dangling bonds than a real film has, and the composition may really crystallise or unmix.", "cell": "Number 3 of 6. One cell's values scatter about the glass's.", "atoms_in_the_cell": {"N": 16, "O": 9, "Si": 72}, "structure": {"method": "A learned potential's quench, last relaxed in r²SCAN+rVV10 by our DFT code.", "cubic_cell_side_angstrom": 11.854, "positions_angstrom": {"N": [[3.67, 8.09, 8.5], [0.36, 4.58, 8.77], [7.69, 4.64, 11.43], [10.65, 2.4, 5.54], [9.91, 4.59, 7.13], [10.52, 2.23, 8.63], [2.43, 6.01, 7.1], [6.47, 2.31, 10.13], [8.23, 2.4, 6.93], [1.69, 3.05, 0.84], [10.88, 3.77, 11.17], [0.93, 2.03, 10.13], [3.05, 5.61, 9.69], [3.49, 2.91, 10.5], [2.9, 3.43, 7.82], [9.6, 5.73, 9.63]], "O": [[6.58, 6.97, 5.08], [5.26, 5.96, 7.76], [5.38, 9.28, 5.04], [8.66, 8.23, 6.25], [6.62, 9.24, 1.83], [4.66, 7.47, 3.22], [4.08, 7.15, 5.76], [8.73, 7.5, 3.71], [7.49, 5.57, 2.28]], "Si": [[1.68, 0.83, 6.59], [2.08, 4.86, 8.36], [4.09, 4.55, 10.68], [0.53, 9.15, 6.1], [11.76, 3.25, 0.84], [7.77, 11.73, 3.45], [10.58, 1.34, 1.39], [2.2, 2.1, 11.33], [4.64, 8.42, 11.58], [2.99, 2.79, 6.15], [0.05, 5.54, 4.65], [9.16, 8.51, 7.82], [4.83, 11.06, 11.55], [7.5, 0.85, 7.26], [7.14, 3.67, 6.31], [1.95, 10.91, 2.13], [9.89, 10.54, 3.34], [6.9, 7.99, 10.69], [6.58, 2.46, 1.69], [9.52, 4.95, 11.2], [8.19, 6.7, 9.1], [6.49, 4.07, 10.2], [2.57, 11.63, 11.82], [6.28, 10.86, 1.75], [1.8, 10.47, 9.94], [5.23, 7.73, 4.68], [9.14, 11.01, 7.8], [9.9, 2.84, 7.12], [0.76, 8.33, 10.17], [11.79, 0.17, 3.03], [8.64, 1.9, 2.7], [5.75, 1.47, 8.73], [1.7, 8.5, 2.15], [4.53, 10.71, 5.04], [2.15, 4.2, 4.34], [9.86, 3.3, 4.19], [7.91, 11.41, 11.54], [6.41, 1.28, 11.53], [6.3, 0.35, 5.35], [10.0, 9.67, 0.99], [10.55, 10.66, 5.67], [2.56, 10.52, 6.38], [11.74, 8.04, 0.58], [0.99, 7.69, 4.29], [11.2, 4.55, 2.67], [3.0, 7.38, 10.01], [2.9, 3.56, 2.1], [3.47, 9.84, 8.42], [8.22, 7.08, 5.19], [2.45, 6.23, 5.35], [3.86, 7.44, 1.74], [11.6, 3.18, 9.67], [10.81, 5.55, 8.29], [5.24, 2.49, 5.23], [10.72, 0.46, 9.08], [7.85, 8.59, 0.89], [8.51, 6.87, 2.2], [4.29, 5.22, 1.05], [11.47, 7.89, 8.03], [7.31, 10.09, 9.71], [3.93, 6.8, 7.44], [6.73, 4.69, 1.1], [10.19, 11.68, 11.49], [6.65, 5.14, 8.11], [3.46, 2.14, 8.89], [1.25, 0.68, 8.93], [11.59, 0.94, 5.27], [4.6, 2.03, 2.93], [10.39, 6.16, 1.18], [5.29, 11.08, 9.23], [9.03, 4.96, 5.63], [4.14, 11.51, 2.89]]}}, "density": {"method": "It's an input.", "g_per_cm3": 2.38}, "pressure": {"method": "The static pressure at that density, in r²SCAN+rVV10 by our DFT code.", "known_error": "It was within 1.5 GPa of VASP's in 19 films. It depends on the quench, and isn't a prediction of a deposited film's stress.", "gpa": -3.5}, "thermal_conductivity": {"method": "Calculated by the harmonic theory of Allen and Feldman, in r²SCAN+rVV10 without spin, by our plane-wave PAW DFT code. That relaxed the cell's atoms again at its volume, to 0.003 eV/Å, and found its force constants by perturbation theory, at 500 eV and the k-point (¼, ¼, ¼). They were interpolated to 4×4×4 wavevectors. The long-ranged forces of the Born charges are left out in this cell, where the filled and empty levels at that k-point, which may be a defect's, lie within 0.5 eV, and the levels there are smeared by 0.05 eV. A mode's diffusivity sums its couplings to the others by the heat flux, and we gave that sum's delta function a Gaussian's standard deviation of 1.3 meV, which is four spacings of the lower half of the modes. The modes have Bose–Einstein statistics, and the structure is frozen at every temperature. Anharmonicity, the long free paths of sound waves, any electrons' heat and a film's interfaces are left out.", "known_error": "It failed its check, and can read far too low. For 17 films of silicon nitride, silicon and carbon at room temperature, it gave a median 0.7 of the measured value, and 0.4 to 1.0 for eight in ten. It told them apart no better than one constant does. Hydrogenated silicon came out at a third of the measured value, and a bulk diamond-like carbon at under a tenth. Three carbon films read 0.8 to 1.5 at room temperature, and 0.4 to 0.9 at 100 K.", "cautions": ["Some of these results are doubtful; see the notes after them."], "at_300_k_w_per_m_k": 0.803, "along_x_y_and_z_at_300_k_w_per_m_k": [0.799, 0.741, 0.868], "by_temperature_w_per_m_k": {"100 K": 0.446, "150 K": 0.61, "200 K": 0.707, "250 K": 0.766, "300 K": 0.803, "400 K": 0.845, "500 K": 0.866, "600 K": 0.878}, "notes_on_the_results": {"cautions": ["In this cell, halving or doubling the Gaussian changes the value at 100 K by 15%."]}}, "run_times": ["r²SCAN+rVV10 relaxation, perturbation theory and Allen–Feldman sums in our DFT code (97 atoms): 632 s on 16 vCPUs (AMD EPYC)."]}